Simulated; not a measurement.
{"formula": "MnCPH6Cl3", "space_group": "P1", "property": "relaxed structure and formation energy", "method": {"name": "r²SCAN+rVV10", "program": "dft", "known_error": "On molecular and organic crystals with hydrogen in our tests, none with a Hubbard U, it put 14 formation energies 0.1 eV per atom below their measured enthalpies, and made volumes 5% too small, on average. Its competing phases and elements may have used any of our builds. Put on one zero, their energies agreed within 0.13 meV per atom in nine of ten, but about one magnetic run in fifty ended in another state."}, "notes": ["The hull is built from a list of measured and predicted phases of these elements, in the same method. Most of those were relaxed by a learned potential and then loosely by DFT, which in a few left the potential's cell as it was.", "In our tests the cohesive energies of 22 transition metals missed by 0.4 eV per atom on average, and a compound carries its elements' errors in proportion.", "The formation energy leaves out zero-point energy, which matters with so much hydrogen.", "A label such as Mn1 counts that element's sites, in the structure's order.", "Our list of phases has no other structure of this formula, so none was compared.", "Its gap is called direct or indirect in the zone of the magnetic cell, which is twice as large as the crystal's primitive cell and folds its bands.", "Without a U, the gap in r²SCAN+rVV10 of a compound with moments on an open d shell can be several times too narrow.", "r²SCAN+rVV10 can choose the wrong magnetic order, or give one to a crystal that really has none."], "values": {"formation_energy_eV_per_atom": -0.664, "energy_above_hull_meV_per_atom": 0, "cohesive_energy_eV_per_atom": 3.39, "band_gap_eV": 3.46, "gap_is_direct": false, "least_direct_gap_eV": 3.53, "density_g_per_cm3": 2.04, "volume_Å3_per_atom": 14.26, "magnetic_order": "antiferromagnetic", "kind_of_order_is_decided_in_this_method": true, "net_moment_μB_per_formula_unit": 0.0, "dimensions_of_bonding": 1, "is_polar": true, "nearest_neighbours_Å": {"C–H": 1.09, "P–H": 1.39, "H–Cl": 2.47, "Mn–Cl": 2.49}, "neighbours": {"Mn1 and Mn2": "6 Cl at 2.49 to 2.59 Å [MnCl₆ octahedron, angles 85 to 96°]", "C1 and C2": "3 H at 1.09 Å and 1 P at 1.78 Å", "P1 and P2": "3 H at 1.39 to 1.40 Å and 1 C at 1.78 Å", "H1, H2, H5, H7, H9 and H11": "1 C at 1.09 Å", "H3, H4, H6, H8, H10 and H12": "1 P at 1.39 to 1.40 Å", "Cl1, Cl2, Cl4 and Cl5": "2 Mn at 2.49 to 2.54 Å (75 to 78° apart)", "Cl3 and Cl6": "1 H at 2.47 to 2.48 Å and 2 Mn at 2.55 to 2.59 Å (Mn–Cl–Mn 75°)"}, "shortest_distances_of_other_pairs_Å": {"Mn–Mn": 3.1}, "lowest_mixture_of_other_formulas": [{"formula": "PH4Cl", "space_group": "P4/nmm", "share_of_atoms": 0.375, "formation_energy_eV_per_atom": -0.321, "structure_is_by_analogy": true}, {"formula": "C4H12PCl", "space_group": "P6_3mc", "share_of_atoms": 0.375, "formation_energy_eV_per_atom": -0.318, "structure_is_by_analogy": true}, {"formula": "MnCl2", "space_group": "R-3m", "share_of_atoms": 0.25, "formation_energy_eV_per_atom": -1.669, "structure_is_from": "the Materials Project"}], "energy_above_that_mixture_meV_per_atom": -7}, "structure": {"cell": {"a": 6.23, "b": 7.428, "c": 8.407, "alpha": 115.8, "beta": 98.65, "gamma": 93.97}, "sites": [["Mn", "1a", 0, 0, 0], ["Mn", "1a", 0.4977, 0.003, 0.9983], ["C", "1a", 0.1398, 0.3864, 0.7313], ["C", "1a", 0.6356, 0.7861, 0.4577], ["P", "1a", 0.3036, 0.2548, 0.5746], ["P", "1a", 0.7649, 0.636, 0.2793], ["H", "1a", 0.1518, 0.3347, 0.835], ["H", "1a", 0.2006, 0.5476, 0.7924], ["H", "1a", 0.2224, 0.0492, 0.476], ["H", "1a", 0.3175, 0.328, 0.4475], ["H", "1a", 0.4655, 0.7159, 0.4278], ["H", "1a", 0.5174, 0.2688, 0.664], ["H", "1a", 0.6427, 0.9365, 0.4654], ["H", "1a", 0.6506, 0.6028, 0.1104], ["H", "1a", 0.7217, 0.7943, 0.5838], ["H", "1a", 0.7898, 0.4497, 0.2788], ["H", "1a", 0.9702, 0.3567, 0.6602], ["H", "1a", 0.976, 0.7314, 0.2994], ["Cl", "1a", 0.1845, 0.8837, 0.7292], ["Cl", "1a", 0.2635, 0.8355, 0.1284], ["Cl", "1a", 0.3024, 0.3068, 0.1443], ["Cl", "1a", 0.6922, 0.7033, 0.8529], ["Cl", "1a", 0.7453, 0.1895, 0.8957], ["Cl", "1a", 0.8149, 0.1159, 0.2753]], "relaxed_in": "r²SCAN+rVV10", "before_relaxation": {"source": "a calculated one from the Alexandria database", "space_group": "P1", "cell": {"a": 6.352, "b": 8.327, "c": 14.907, "alpha": 94.71, "beta": 91.13, "gamma": 90.84}, "sites": [["Mn", "1a", 0, 0, 0], ["Mn", "1a", 0.0155, 0.5056, 0.502], ["Mn", "1a", 0.4988, 0.9993, 0.0003], ["Mn", "1a", 0.5217, 0.5059, 0.5019], ["C", "1a", 0.2442, 0.4659, 0.8827], ["C", "1a", 0.273, 0.9498, 0.3791], ["C", "1a", 0.7485, 0.9651, 0.7105], ["C", "1a", 0.7538, 0.4581, 0.213], ["P", "1a", 0.2647, 0.066, 0.283], ["P", "1a", 0.2674, 0.5618, 0.7799], ["P", "1a", 0.7474, 0.5533, 0.1093], ["P", "1a", 0.7583, 0.0607, 0.607], ["H", "1a", 0.0804, 0.0308, 0.2302], ["H", "1a", 0.0963, 0.6627, 0.7679], ["H", "1a", 0.098, 0.3935, 0.8805], ["H", "1a", 0.1382, 0.9808, 0.4215], ["H", "1a", 0.2421, 0.5591, 0.9393], ["H", "1a", 0.2668, 0.2333, 0.311], ["H", "1a", 0.2676, 0.8203, 0.3577], ["H", "1a", 0.2737, 0.4474, 0.7042], ["H", "1a", 0.3786, 0.3863, 0.8904], ["H", "1a", 0.4196, 0.9797, 0.4172], ["H", "1a", 0.4399, 0.0339, 0.228], ["H", "1a", 0.4524, 0.6567, 0.7826], ["H", "1a", 0.5665, 0.6488, 0.1029], ["H", "1a", 0.5782, 0.1553, 0.596], ["H", "1a", 0.6078, 0.8867, 0.7078], ["H", "1a", 0.613, 0.3811, 0.2157], ["H", "1a", 0.7413, 0.0557, 0.7681], ["H", "1a", 0.7436, 0.4347, 0.0354], ["H", "1a", 0.7578, 0.5493, 0.2706], ["H", "1a", 0.7644, 0.9407, 0.5339], ["H", "1a", 0.8896, 0.8924, 0.717], ["H", "1a", 0.8946, 0.3837, 0.2149], ["H", "1a", 0.9275, 0.6527, 0.1024], ["H", "1a", 0.9401, 0.1597, 0.6041], ["Cl", "1a", 0.2433, 0.9783, 0.8708], ["Cl", "1a", 0.2489, 0.7992, 0.0731], ["Cl", "1a", 0.2569, 0.2112, 0.0751], ["Cl", "1a", 0.2628, 0.5011, 0.3715], ["Cl", "1a", 0.2637, 0.2935, 0.5639], ["Cl", "1a", 0.2795, 0.7106, 0.5817], ["Cl", "1a", 0.742, 0.7799, 0.9343], ["Cl", "1a", 0.7493, 0.1976, 0.9342], ["Cl", "1a", 0.756, 0.0102, 0.1344], ["Cl", "1a", 0.7576, 0.2837, 0.4324], ["Cl", "1a", 0.7713, 0.7031, 0.4367], ["Cl", "1a", 0.7741, 0.5079, 0.6367]]}}, "notes_on_the_results": {"notes": ["DFT reaches this structure both by itself and after a learned potential has taken the relaxation's first steps. No distortion of lower symmetry was looked for, except any that an order of spins or orbitals brings, so the crystal may be unstable against one.", "The crystal's relaxation began in space group P1 with 48 atoms in the primitive cell, and ended within 0.03 Å of a smaller cell in that group.", "Through its 6 Cl, each Mn shares faces with 2 Mn. That count leaves out C and P.", "The strongest bonds, judged by their lengths, form chains and separate CH₆P groups, and the shortest contact between those is H–H at 2.43 Å. That joins two of one kind of part, and not parts of different kinds. Between atoms other than H it is P–Cl at 3.35 Å.", "The formation energy is relative to antiferromagnetic δ-Mn (lower in r²SCAN+rVV10 than its usual form), graphite, black P (measured enthalpies usually start from red P or else from white P, which lies higher), H₂ molecules and Cl₂ molecules."]}, "run_times": {"relaxation_and_ground_state": ["The learned potential PET-OMat, first guess at the structure, which DFT may not use (48 atoms): 21 s on 4 vCPUs (AMD EPYC).", "r²SCAN+rVV10 single point, 78 runs (spin-polarised): from 12 s (48 atoms, 12 k-points, light settings) to 55 s (48 atoms, 32 k-points, light settings) on 16 vCPUs, summing to 36 min.", "r²SCAN+rVV10 relaxation, 19 runs (spin-polarised): from 36 s (48 atoms, 12 k-points, 2 steps) to 15 min (96 atoms, 40 k-points, 14 steps) on 16 vCPUs (Intel Xeon), summing to 76 min.", "r²SCAN+rVV10 single point with band energies, 2 runs (48 atoms, 72 k-points, spin-polarised): 3.1 min (bands at 72 k-points) and 3.5 min (bands at 23 k-points) on 16 vCPUs (Intel Xeon).", "Together these used 32 vCPU-hours."]}}